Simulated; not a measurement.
{"formula": "C4H5N3O5", "space_group": "Cmc2_1", "property": "electric field gradients and quadrupole couplings", "method": {"name": "r²SCAN+rVV10", "program": "dft", "known_error": "In our tests on 74 crystals, 83 quadrupole couplings of various elements lay typically 10% from the measured ones, and within 25% four times in five, though small ones can be far off."}, "notes": ["The gradients are for atoms at rest. Vzz is the tensor's principal value of largest size. A coupling is the size of eQVzz/h, for the isotope's tabulated quadrupole moment Q (Stone, IAEA, INDC(NDS)-0833, 2021). A site's number counts its element's sites in the structure's order.", "Our tests had no ²H, and no ¹⁴N in a molecule. Where water or a CH₃, NH₃ or NH₄ group turns, a measured coupling is an average, and can be far smaller.", "The remaining notes are on the crystal's structure and ground state.", "In a crystal of molecules, the gap in r²SCAN+rVV10 was typically 35 to 45% narrower than by G₀W₀ in our tests."], "caution": "Some of these results are doubtful; see the notes after them.", "values": {"sites": {"C1": {"Vzz_1e21_V_per_m2": 2.61, "asymmetry": 0.5}, "C2": {"Vzz_1e21_V_per_m2": 3.43, "asymmetry": 0.62}, "C3": {"Vzz_1e21_V_per_m2": 3.18, "asymmetry": 0.7}, "C4": {"Vzz_1e21_V_per_m2": -0.66, "asymmetry": 0.8}, "H1": {"Vzz_1e21_V_per_m2": 2.84, "asymmetry": 0.2, "isotope": "2H", "quadrupole_coupling_size_MHz": 0.196, "highest_NQR_line_MHz": 0.157}, "H2": {"Vzz_1e21_V_per_m2": 2.97, "asymmetry": 0.19, "isotope": "2H", "quadrupole_coupling_size_MHz": 0.205, "highest_NQR_line_MHz": 0.164}, "H3": {"Vzz_1e21_V_per_m2": 3.33, "asymmetry": 0.13, "isotope": "2H", "quadrupole_coupling_size_MHz": 0.23, "highest_NQR_line_MHz": 0.18}, "H4": {"Vzz_1e21_V_per_m2": 3.81, "asymmetry": 0.1, "isotope": "2H", "quadrupole_coupling_size_MHz": 0.263, "highest_NQR_line_MHz": 0.204}, "H5": {"Vzz_1e21_V_per_m2": 1.79, "asymmetry": 0.31, "isotope": "2H", "quadrupole_coupling_size_MHz": 0.123, "highest_NQR_line_MHz": 0.102}, "O1": {"Vzz_1e21_V_per_m2": -12.4, "asymmetry": 0.61, "isotope": "17O", "quadrupole_coupling_size_MHz": 7.7, "highest_NQR_line_MHz": 2.17}, "O2": {"Vzz_1e21_V_per_m2": -14.6, "asymmetry": 0.25, "isotope": "17O", "quadrupole_coupling_size_MHz": 9.04, "highest_NQR_line_MHz": 2.68}, "O3": {"Vzz_1e21_V_per_m2": -16.1, "asymmetry": 0.05, "isotope": "17O", "quadrupole_coupling_size_MHz": 9.98, "highest_NQR_line_MHz": 2.99}, "O4": {"Vzz_1e21_V_per_m2": 18.4, "asymmetry": 0.0, "isotope": "17O", "quadrupole_coupling_size_MHz": 11.4, "highest_NQR_line_MHz": 3.42}, "O5": {"Vzz_1e21_V_per_m2": -14.5, "asymmetry": 0.67, "isotope": "17O", "quadrupole_coupling_size_MHz": 8.97, "highest_NQR_line_MHz": 2.51}, "N1": {"Vzz_1e21_V_per_m2": -6.57, "asymmetry": 0.38, "Vzz_axis": "along a", "isotope": "14N", "quadrupole_coupling_size_MHz": 3.25, "highest_NQR_line_MHz": 2.74}, "N2": {"Vzz_1e21_V_per_m2": -6.84, "asymmetry": 0.31, "Vzz_axis": "along a", "isotope": "14N", "quadrupole_coupling_size_MHz": 3.38, "highest_NQR_line_MHz": 2.8}, "N3": {"Vzz_1e21_V_per_m2": -13.5, "asymmetry": 0.01, "Vzz_axis": "at 42° to its shortest bond (to C)", "isotope": "14N", "quadrupole_coupling_size_MHz": 6.7, "highest_NQR_line_MHz": 5.04}}}, "structure": {"cell": {"a": 5.858, "b": 14.132, "c": 7.52}, "sites": [["C", "4a", 0, 0.0701, 0], ["C", "4a", 0, 0.2158, 0.1756], ["C", "4a", 0, 0.2208, 0.8375], ["C", "4a", 0, 0.2706, 0.0094], ["H", "4a", 0, 0.0811, 0.2734], ["H", "4a", 0, 0.088, 0.7283], ["H", "4a", 0, 0.3642, 0.4059], ["H", "4a", 0, 0.3882, 0.607], ["H", "4a", 0, 0.4827, 0.9343], ["O", "4a", 0, 0.0169, 0.497], ["O", "4a", 0, 0.2501, 0.3247], ["O", "4a", 0, 0.259, 0.6925], ["O", "4a", 0, 0.4143, 0.8878], ["O", "4a", 0, 0.4174, 0.49], ["N", "4a", 0, 0.1192, 0.1569], ["N", "4a", 0, 0.1231, 0.8476], ["N", "4a", 0, 0.3617, 0.0329]], "relaxed_in": "r²SCAN+rVV10", "starting_structure": "a measured one from the Crystallography Open Database"}, "ground_state": {"method": "r²SCAN+rVV10", "program": "dft", "energy_above_hull_meV_per_atom": 207, "magnetic_order": "none"}, "notes_on_the_results": {"notes": ["By Löwdin's projections, N1's p orbital along the axis of Vzz holds 1.56 electrons, and the two across it 1.25 each on average; N2's p orbital along the axis of Vzz holds 1.57 electrons, and the two across it 1.25 each on average; N3's p orbital along the axis of Vzz holds 1.57 electrons, and the two across it 0.97 each on average. These counts move charge from anions to cations, so they compare only between sites with like neighbours, and to about 0.03 electron. In our tests such counts followed large changes of a gradient, but not always those of about 10%.", "Where the asymmetry is near 1, Vzz's sign and axis say little.", "The remaining notes are on the crystal's structure and ground state.", "Its volume ends 5% smaller than in the measured structure from which it began. The calculation leaves out thermal and zero-point expansion."]}, "run_times": {"this_property": ["r²SCAN+rVV10 single point with electric field gradients (34 atoms, 120 k-points): 13 s on 16 vCPUs (AMD EPYC).", "r²SCAN+rVV10 single point (34 atoms, 120 k-points): 18 s on 16 vCPUs (AMD EPYC).", "Together these used 8.3 vCPU-minutes."]}}